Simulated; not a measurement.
{"formula": "ScZr3Nb", "space_group": "P-1", "property": "optical response and colour of a metal", "method": {"name": "r²SCAN", "program": "dft", "known_error": "In our tests on 21 metals, its reflectance near 633 nm missed the measured one by 4 percentage points in the median, but by 19 to 28 in copper, TiN and AuAl₂, and in an earlier test by 38 in VN."}, "notes": ["The spectrum is that of independent particles, without local fields or spin–orbit coupling. The free electrons' damping isn't calculated, but taken as 0.1 eV. The transitions between bands are smeared by 0.1 eV, and their lifetimes, which would smooth peaks and dips, are left out.", "A reflectance is a flat surface's at normal incidence, and the colour is that of its mirror reflection in daylight. They and ε are means over polarisations. The film is free-standing and has that mean ε, and the sunlight is AM1.5G. The sphere is far smaller than the wavelength, and a value for a range is a mean over photon energy.", "The lowest plasmon is taken as the first energy at which ε₁ rises through zero with an ε₂ under 2, or under 5 if that zero is sharp. The strongest peak of energy loss can lie far higher. Over 8 eV ε₁ often grazes zero, so the plasmon can be many eV wide, and another zero could have counted. Its energy hasn't been tested against measurement."], "values": {"unscreened_plasma_energy_of_free_electrons_eV": 2.46, "least_unscreened_plasma_energy_over_polarisations_eV": 2.19, "polarisation_of_plasmon_and_onset": "in the direction in which the crystal conducts best", "lowest_plasmon_eV": 16.21, "interband_onset_eV": null, "reflectance_percent": {"450 nm": 58, "550 nm": 57, "633 nm": 59, "650 nm": 59}, "permittivity_at_633_nm": {"ε1": -3.3, "ε2": 23}, "interband_ε2": {"0.5 eV": 99, "0.75 eV": 68, "1 eV": 52, "1.25 eV": 42, "1.5 eV": 33, "2 eV": 23, "3 eV": 16, "5 eV": 7.8}, "plasmonic_quality_−ε1/ε2_at_633_nm": 0.14, "colour_CIELAB": {"L*": 81, "a*": 1, "b*": -1, "C*": 1}, "sunlight_absorbed_by_an_opaque_piece_percent": 37, "daylight_through_a_10_nm_film_percent": 20, "width_of_hyperbolic_range_eV": 0.0, "absorption_of_a_small_sphere_in_water_um2_per_um3": {"400 to 700 nm": 13, "700 to 1350 nm": 4.1}, "mean_interband_ε2_from_800_to_2500_nm": 55}, "structure": {"cell": {"a": 3.112, "b": 7.765, "c": 10.035, "alpha": 70.39, "beta": 90.1, "gamma": 78.83}, "sites": [["Sc", "2i", 0.0552, 0.3819, 0.1574], ["Zr", "2i", 0.2514, 0.0133, 0.7465], ["Zr", "2i", 0.3417, 0.7916, 0.5456], ["Zr", "2i", 0.3611, 0.7939, 0.0676], ["Nb", "2i", 0.0488, 0.5875, 0.3643]], "relaxed_in": "r²SCAN", "starting_structure": "a calculated one from the Alexandria database"}, "ground_state": {"method": "r²SCAN", "program": "dft", "energy_above_hull_meV_per_atom": 89, "magnetic_order": "none"}, "notes_on_the_results": {"notes": ["The free electrons' plasma energy is 2.46 eV (2.9 at 9° from a, 2.2 at 56° from c and 2.2 at 35° from c). The plasmon is given for light polarised in the direction in which the crystal conducts best. That polarisation's ε₁ first rises through zero at 1.79 eV, but with an ε₂ of 24 that is too damped to count as a plasmon. The lowest zero that is sharp, or has little loss, is the plasmon at 16.21 eV.", "For light polarised in the direction in which the crystal conducts best, the ε₂ of the transitions between bands is already over 1 at 0.3 eV, the lowest energy that is looked at, so no onset is given. A clear window, in which it stays under 1 just above the plasmon, is looked for only where the plasmon lies under 5 eV.", "At 633 nm, by axis, ε is −5.8 + 24i at 11° from b, −4.8 + 23i at 15° from c and 0.90 + 23i at 11° from a. Depending on the polarisation, the reflectance runs from 56 to 61%, a contrast of 6 points by the unrounded values.", "The absorption of a small sphere of it in water has no strong, clear peak between 0.5 and 5 eV, but rises to 66 μm² per μm³ by 5 eV. The sphere's plasmon needs ε₁ near −3.5 and a small ε₂.", "From 0.3 eV, the lowest energy that is looked at, to 1.07 eV, ε₁ is negative for one polarisation and positive for another, and that is the widest of several such stretches. But to count as hyperbolic it has to be larger in size than ε₂ in both, and no such range is 0.05 eV wide. Within that stretch it comes nearest at 0.60 eV, where ε is −28 + 81i at 13° from a and 13 + 91i nearly perpendicular to the ac plane."]}, "run_times": {"this_property": ["r²SCAN single point with independent-particle optics (10 atoms, 288 k-points, 176 bands, k·p interpolation between the k-points): 97 s on 16 vCPUs (AMD EPYC)."]}}